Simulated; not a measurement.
{"material": "amorphous B₀.₅Ti₀.₅O₁.₀₇N₀.₄₆ on 4H-SiC", "family": "amorphous insulators on GaN and silicon carbide", "design": {"channel": "4H-SiC", "host": "B", "guest": "Ti", "share": 0.5, "nitrogen": 0.3}, "what": "one periodic stack of amorphous B₀.₅Ti₀.₅O₁.₀₇N₀.₄₆ and 4H-SiC(0001), with two interfaces", "formula": "Ti23B23C120H24N25O55Si120", "method": "Quenched from the melt with the learned potential PET-MAD, and partly relaxed in r²SCAN with the channel's inner planes held. The barriers use this stack's line-up, HSE06 edges for the channel, and dielectric-dependent PBE0 edges for the vibrating glass. The channel is two mirrored halves, whose backs are capped with hydrogen and face each other across a gap.", "check_against_measurements": {"summary": "Barriers for holes were compared with 18 photoemission values from three groups, mostly of simple oxides on GaN. A change of insulator within one group's values was 0.63 eV off, against 1.03 eV for predicting no change, but among the metal oxides alone it was hardly better than predicting no change. Barriers for electrons failed the same check (1.6 eV off, no better than no change), and oxynitrides, the interface's own dipole and the other properties are unchecked.", "properties": {"barrier for holes": {"bar": "missed, with an error in a change of 0.63 eV, where 0.5 was allowed and predicting no change gives 1.03", "least_change_taken_as_resolved": "0.65 eV"}}, "failed": {"barrier for electrons": "an error in a change of 1.63 eV, against a bar of 0.50 and 1.60 for predicting no change"}}, "known_limit": "Against 12 measured cases on GaN and SiC, ten of this method's conduction edges were within about 0.8 eV, as often high as low. MgO's was about 3 eV too low, and that of an oxide of Al and Ti 1.5 eV too high. So a change in the barrier for electrons between insulators was no better than predicting none.", "caveats": ["By our own rule, a cell is partly crystallised if its cations' strongest Bragg peak is over half a perfect crystal's. Glassy ones have 0.15 to 0.4 of it, and some lie between.", "The hybrid's gaps of these glasses can miss those of real films by about 2 eV either way. Silica's is 9.9 eV against a measured 8.9 (Afanas'ev and Stesmans, 2000), and MgO's barriers on GaN are 2.3 eV for holes and 0.1 for electrons, against a measured 1.2 and 2.8 (Supardan and colleagues, 2019)."], "quench_ps": 14.1, "partly_crystallised": false, "strongest_bragg_peak_of_the_cations": 0.171, "barriers_ev": {"electrons": 0.17, "holes": 0.761}, "r2scan_gap_at_one_k_point_ev": 1.647, "largest_force_left_ev_angstrom": 0.134, "structure_from_learned_potential": {"lattice_angstrom": [[9.228, 5.328, 0.0], [-9.228, 5.328, 0.0], [0.0, 0.0, 44.292]], "sites_fractional": [["Si", 0.9956, 0.5019, 0.6174], ["Si", 0.1629, 0.8336, 0.6187], ["Si", 0.9951, 0.0046, 0.6195], ["Si", 0.1663, 0.3364, 0.6112], ["Si", 0.3275, 0.6771, 0.6196], ["Si", 0.3315, 0.1668, 0.621], ["Si", 0.5022, 0.4998, 0.6181], ["Si", 0.6643, 0.8337, 0.6187], ["Si", 0.5053, 0.0065, 0.6235], ["Si", 0.6641, 0.3407, 0.6171], ["Si", 0.8319, 0.6728, 0.618], ["Si", 0.8289, 0.166, 0.6185], ["C", 0.1615, 0.6676, 0.6034], ["C", 0.3356, 0.0019, 0.6066], ["C", 0.1663, 0.1684, 0.605], ["C", 0.3342, 0.5069, 0.607], ["C", 0.4993, 0.8386, 0.606], ["C", 0.4939, 0.3317, 0.6036], ["C", 0.6635, 0.6675, 0.6037], ["C", 0.8304, 0.0012, 0.6041], ["C", 0.6649, 0.1711, 0.6054], ["C", 0.8318, 0.5049, 0.6039], ["C", 0.9994, 0.8398, 0.6045], ["C", 0.998, 0.3338, 0.6043], ["Si", 0.1658, 0.6675, 0.5615], ["Si", 0.3351, 0.0006, 0.5631], ["Si", 0.1666, 0.1659, 0.5614], ["Si", 0.3343, 0.5021, 0.5617], ["Si", 0.4998, 0.8354, 0.5627], ["Si", 0.4987, 0.3322, 0.5615], ["Si", 0.6664, 0.6668, 0.5616], ["Si", 0.8325, 0.9995, 0.5618], ["Si", 0.6651, 0.1663, 0.5624], ["Si", 0.8332, 0.5014, 0.5615], ["Si", 0.9998, 0.8345, 0.562], ["Si", 0.999, 0.3329, 0.561], ["C", 0.1667, 0.5, 0.5478], ["C", 0.3333, 0.8333, 0.5478], ["C", 0.1667, 1.0, 0.5478], ["C", 0.3333, 0.3333, 0.5478], ["C", 0.5, 0.6667, 0.5478], ["C", 0.5, 0.1667, 0.5478], ["C", 0.6667, 0.5, 0.5478], ["C", 0.8333, 0.8333, 0.5478], ["C", 0.6667, 1.0, 0.5478], ["C", 0.8333, 0.3333, 0.5478], ["C", 0.0, 0.6667, 0.5478], ["C", 0.0, 0.1667, 0.5478], ["Si", 0.1667, 0.5, 0.505], ["Si", 0.3333, 0.8333, 0.505], ["Si", 0.1667, 1.0, 0.505], ["Si", 0.3333, 0.3333, 0.505], ["Si", 0.5, 0.6667, 0.505], ["Si", 0.5, 0.1667, 0.505], ["Si", 0.6667, 0.5, 0.505], ["Si", 0.8333, 0.8333, 0.505], ["Si", 0.6667, 1.0, 0.505], ["Si", 0.8333, 0.3333, 0.505], ["Si", 0.0, 0.6667, 0.505], ["Si", 0.0, 0.1667, 0.505], ["C", 0.1667, 0.6667, 0.4908], ["C", 0.3333, 0.0, 0.4908], ["C", 0.1667, 0.1667, 0.4908], ["C", 0.3333, 0.5, 0.4908], ["C", 0.5, 0.8333, 0.4908], ["C", 0.5, 0.3333, 0.4908], ["C", 0.6667, 0.6667, 0.4908], ["C", 0.8333, 0.0, 0.4908], ["C", 0.6667, 0.1667, 0.4908], ["C", 0.8333, 0.5, 0.4908], ["C", 0.0, 0.8333, 0.4908], ["C", 0.0, 0.3333, 0.4908], ["Si", 0.1667, 0.6667, 0.4482], ["Si", 0.3333, 0.0, 0.4482], ["Si", 0.1667, 0.1667, 0.4482], ["Si", 0.3333, 0.5, 0.4482], ["Si", 0.5, 0.8333, 0.4482], ["Si", 0.5, 0.3333, 0.4482], ["Si", 0.6667, 0.6667, 0.4482], ["Si", 0.8333, 0.0, 0.4482], ["Si", 0.6667, 0.1667, 0.4482], ["Si", 0.8333, 0.5, 0.4482], ["Si", 0.0, 0.8333, 0.4482], ["Si", 0.0, 0.3333, 0.4482], ["C", 1.0, 0.5, 0.4341], ["C", 0.1667, 0.8333, 0.4341], ["C", 0.0, 0.0, 0.4341], ["C", 0.1667, 0.3333, 0.4341], ["C", 0.3333, 0.6667, 0.4341], ["C", 0.3333, 0.1667, 0.4341], ["C", 0.5, 0.5, 0.4341], ["C", 0.6667, 0.8333, 0.4341], ["C", 0.5, 1.0, 0.4341], ["C", 0.6667, 0.3333, 0.4341], ["C", 0.8333, 0.6667, 0.4341], ["C", 0.8333, 0.1667, 0.4341], ["Si", 1.0, 0.5, 0.3913], ["Si", 0.1667, 0.8333, 0.3913], ["Si", 0.0, 0.0, 0.3913], ["Si", 0.1667, 0.3333, 0.3913], ["Si", 0.3333, 0.6667, 0.3913], ["Si", 0.3333, 0.1667, 0.3913], ["Si", 0.5, 0.5, 0.3913], ["Si", 0.6667, 0.8333, 0.3913], ["Si", 0.5, 1.0, 0.3913], ["Si", 0.6667, 0.3333, 0.3913], ["Si", 0.8333, 0.6667, 0.3913], ["Si", 0.8333, 0.1667, 0.3913], ["C", 0.1667, 0.6667, 0.3771], ["C", 0.3333, 0.0, 0.3771], ["C", 0.1667, 0.1667, 0.3771], ["C", 0.3333, 0.5, 0.3771], ["C", 0.5, 0.8333, 0.3771], ["C", 0.5, 0.3333, 0.3771], ["C", 0.6667, 0.6667, 0.3771], ["C", 0.8333, 0.0, 0.3771], ["C", 0.6667, 0.1667, 0.3771], ["C", 0.8333, 0.5, 0.3771], ["C", 0.0, 0.8333, 0.3771], ["C", 0.0, 0.3333, 0.3771], ["H", 0.1667, 0.6667, 0.3529], ["H", 0.3333, 0.0, 0.3529], ["H", 0.1667, 0.1667, 0.3529], ["H", 0.3333, 0.5, 0.3529], ["H", 0.5, 0.8333, 0.3529], ["H", 0.5, 0.3333, 0.3529], ["H", 0.6667, 0.6667, 0.3529], ["H", 0.8333, 0.0, 0.3529], ["H", 0.6667, 0.1667, 0.3529], ["H", 0.8333, 0.5, 0.3529], ["H", 0.0, 0.8333, 0.3529], ["H", 0.0, 0.3333, 0.3529], ["Si", 0.9999, 0.5059, 0.0005], ["Si", 0.1714, 0.8375, 0.0008], ["Si", 0.0014, 0.0014, 0.9996], ["Si", 0.1718, 0.3381, 0.9999], ["Si", 0.3376, 0.6635, 0.0005], ["Si", 0.336, 0.1686, 0.9993], ["Si", 0.5055, 0.4986, 0.0016], ["Si", 0.662, 0.8322, 0.9992], ["Si", 0.5005, 0.0018, 0.9999], ["Si", 0.6654, 0.3279, 0.9995], ["Si", 0.8328, 0.6696, 0.9988], ["Si", 0.8296, 0.1657, 0.9994], ["C", 0.1706, 0.668, 0.0139], ["C", 0.3356, 0.003, 0.0147], ["C", 0.1676, 0.1687, 0.0132], ["C", 0.3378, 0.4988, 0.0151], ["C", 0.4986, 0.8338, 0.0141], ["C", 0.5019, 0.3318, 0.0146], ["C", 0.6678, 0.6689, 0.0143], ["C", 0.8322, 0.9992, 0.0128], ["C", 0.6667, 0.1657, 0.015], ["C", 0.8306, 0.5002, 0.0135], ["C", 0.0005, 0.8334, 0.0134], ["C", 0.0003, 0.3349, 0.0125], ["Si", 0.1677, 0.6671, 0.0568], ["Si", 0.3341, 0.0008, 0.057], ["Si", 0.1669, 0.1671, 0.0564], ["Si", 0.3343, 0.4997, 0.0573], ["Si", 0.4996, 0.8335, 0.0567], ["Si", 0.5004, 0.3327, 0.057], ["Si", 0.667, 0.6673, 0.0569], ["Si", 0.8328, 0.9997, 0.0563], ["Si", 0.6665, 0.1665, 0.057], ["Si", 0.8323, 0.4999, 0.0565], ["Si", 0.9997, 0.8331, 0.0565], ["Si", 0.9997, 0.3335, 0.0563], ["C", 0.1667, 0.5, 0.0709], ["C", 0.3333, 0.8333, 0.0709], ["C", 0.1667, 1.0, 0.0709], ["C", 0.3333, 0.3333, 0.0709], ["C", 0.5, 0.6667, 0.0709], ["C", 0.5, 0.1667, 0.0709], ["C", 0.6667, 0.5, 0.0709], ["C", 0.8333, 0.8333, 0.0709], ["C", 0.6667, 1.0, 0.0709], ["C", 0.8333, 0.3333, 0.0709], ["C", 0.0, 0.6667, 0.0709], ["C", 0.0, 0.1667, 0.0709], ["Si", 0.1667, 0.5, 0.1137], ["Si", 0.3333, 0.8333, 0.1137], ["Si", 0.1667, 1.0, 0.1137], ["Si", 0.3333, 0.3333, 0.1137], ["Si", 0.5, 0.6667, 0.1137], ["Si", 0.5, 0.1667, 0.1137], ["Si", 0.6667, 0.5, 0.1137], ["Si", 0.8333, 0.8333, 0.1137], ["Si", 0.6667, 1.0, 0.1137], ["Si", 0.8333, 0.3333, 0.1137], ["Si", 0.0, 0.6667, 0.1137], ["Si", 0.0, 0.1667, 0.1137], ["C", 0.1667, 0.6667, 0.1279], ["C", 0.3333, 0.0, 0.1279], ["C", 0.1667, 0.1667, 0.1279], ["C", 0.3333, 0.5, 0.1279], ["C", 0.5, 0.8333, 0.1279], ["C", 0.5, 0.3333, 0.1279], ["C", 0.6667, 0.6667, 0.1279], ["C", 0.8333, 0.0, 0.1279], ["C", 0.6667, 0.1667, 0.1279], ["C", 0.8333, 0.5, 0.1279], ["C", 0.0, 0.8333, 0.1279], ["C", 0.0, 0.3333, 0.1279], ["Si", 0.1667, 0.6667, 0.1706], ["Si", 0.3333, 0.0, 0.1706], ["Si", 0.1667, 0.1667, 0.1706], ["Si", 0.3333, 0.5, 0.1706], ["Si", 0.5, 0.8333, 0.1706], ["Si", 0.5, 0.3333, 0.1706], ["Si", 0.6667, 0.6667, 0.1706], ["Si", 0.8333, 0.0, 0.1706], ["Si", 0.6667, 0.1667, 0.1706], ["Si", 0.8333, 0.5, 0.1706], ["Si", 0.0, 0.8333, 0.1706], ["Si", 0.0, 0.3333, 0.1706], ["C", 1.0, 0.5, 0.1846], ["C", 0.1667, 0.8333, 0.1846], ["C", 0.0, 0.0, 0.1846], ["C", 0.1667, 0.3333, 0.1846], ["C", 0.3333, 0.6667, 0.1846], ["C", 0.3333, 0.1667, 0.1846], ["C", 0.5, 0.5, 0.1846], ["C", 0.6667, 0.8333, 0.1846], ["C", 0.5, 1.0, 0.1846], ["C", 0.6667, 0.3333, 0.1846], ["C", 0.8333, 0.6667, 0.1846], ["C", 0.8333, 0.1667, 0.1846], ["Si", 1.0, 0.5, 0.2274], ["Si", 0.1667, 0.8333, 0.2274], ["Si", 0.0, 0.0, 0.2274], ["Si", 0.1667, 0.3333, 0.2274], ["Si", 0.3333, 0.6667, 0.2274], ["Si", 0.3333, 0.1667, 0.2274], ["Si", 0.5, 0.5, 0.2274], ["Si", 0.6667, 0.8333, 0.2274], ["Si", 0.5, 1.0, 0.2274], ["Si", 0.6667, 0.3333, 0.2274], ["Si", 0.8333, 0.6667, 0.2274], ["Si", 0.8333, 0.1667, 0.2274], ["C", 0.1667, 0.6667, 0.2416], ["C", 0.3333, 0.0, 0.2416], ["C", 0.1667, 0.1667, 0.2416], ["C", 0.3333, 0.5, 0.2416], ["C", 0.5, 0.8333, 0.2416], ["C", 0.5, 0.3333, 0.2416], ["C", 0.6667, 0.6667, 0.2416], ["C", 0.8333, 0.0, 0.2416], ["C", 0.6667, 0.1667, 0.2416], ["C", 0.8333, 0.5, 0.2416], ["C", 0.0, 0.8333, 0.2416], ["C", 0.0, 0.3333, 0.2416], ["H", 0.1667, 0.6667, 0.2658], ["H", 0.3333, 0.0, 0.2658], ["H", 0.1667, 0.1667, 0.2658], ["H", 0.3333, 0.5, 0.2658], ["H", 0.5, 0.8333, 0.2658], ["H", 0.5, 0.3333, 0.2658], ["H", 0.6667, 0.6667, 0.2658], ["H", 0.8333, 0.0, 0.2658], ["H", 0.6667, 0.1667, 0.2658], ["H", 0.8333, 0.5, 0.2658], ["H", 0.0, 0.8333, 0.2658], ["H", 0.0, 0.3333, 0.2658], ["O", 0.2363, 0.6871, 0.8754], ["Ti", 0.9542, 0.1505, 0.6841], ["O", 0.3264, 0.9009, 0.8104], ["O", 0.4984, 0.3497, 0.843], ["Ti", 0.7847, 0.7931, 0.6814], ["B", 0.598, 0.0797, 0.8371], ["Ti", 0.9936, 0.444, 0.8906], ["N", 0.6577, 0.005, 0.9049], ["Ti", 0.8319, 0.1253, 0.8795], ["N", 0.4743, 0.5394, 0.8174], ["N", 0.0539, 0.3648, 0.6902], ["Ti", 0.927, 0.8959, 0.7957], ["O", 0.9178, 0.5178, 0.8623], ["Ti", 0.6606, 0.1493, 0.9369], ["O", 0.5097, 0.4792, 0.6549], ["O", 0.126, 0.0061, 0.9181], ["Ti", 0.3047, 0.9239, 0.7374], ["B", 0.374, 0.1885, 0.6892], ["B", 0.3529, 0.9657, 0.8422], ["Ti", 0.4495, 0.825, 0.8837], ["O", 0.6763, 0.224, 0.7557], ["N", 0.6293, 0.8149, 0.9607], ["O", 0.655, 0.3085, 0.9623], ["N", 0.3436, 0.1721, 0.9607], ["N", 0.3261, 0.4214, 0.7673], ["O", 0.3303, 0.78, 0.7656], ["O", 0.6691, 0.9005, 0.7577], ["O", 0.1892, 0.3674, 0.963], ["Ti", 0.1383, 0.9687, 0.6772], ["B", 0.5618, 0.4926, 0.8348], ["O", 0.0832, 0.6024, 0.8104], ["O", 0.3788, 0.5639, 0.7137], ["N", 0.1588, 0.8252, 0.6571], ["O", 0.1192, 0.4519, 0.7443], ["N", 0.544, 0.033, 0.664], ["N", 0.3475, 0.6371, 0.9617], ["O", 0.6787, 0.6547, 0.7089], ["B", 0.3229, 0.7751, 0.7965], ["N", 0.8779, 0.1894, 0.7704], ["O", 0.8431, 0.5245, 0.7252], ["N", 0.1127, 0.3835, 0.8139], ["N", 0.5415, 0.6426, 0.764], ["Ti", 0.3313, 0.2238, 0.8625], ["N", 0.6665, 0.4929, 0.9197], ["B", 0.0518, 0.49, 0.6794], ["O", 0.78, 0.7699, 0.8979], ["Ti", 0.8461, 0.6547, 0.917], ["B", 0.0242, 0.0271, 0.9324], ["B", 0.6786, 0.7778, 0.7621], ["N", 0.8201, 0.1633, 0.6565], ["O", 0.0027, 0.0033, 0.9629], ["N", 0.1379, 0.4996, 0.9249], ["O", 0.723, 0.2221, 0.7], ["O", 0.7016, 0.594, 0.843], ["Ti", 0.9132, 0.5873, 0.8256], ["N", 0.4803, 0.9796, 0.856], ["O", 0.302, 0.8629, 0.91], ["O", 0.1266, 0.6224, 0.6929], ["Ti", 0.7692, 0.2512, 0.7936], ["Ti", 0.283, 0.0012, 0.9371], ["O", 0.9664, 0.8489, 0.7027], ["O", 0.3283, 0.8471, 0.6958], ["O", 0.3641, 0.2977, 0.9001], ["O", 0.9791, 0.4844, 0.6532], ["B", 0.2273, 0.4969, 0.9486], ["O", 0.0656, 0.0915, 0.7879], ["O", 0.8396, 0.9807, 0.8629], ["B", 0.1661, 0.5387, 0.813], ["Ti", 0.9151, 0.7184, 0.7344], ["B", 0.1889, 0.7347, 0.8992], ["Ti", 0.7158, 0.7824, 0.8522], ["O", 0.0003, 0.54, 0.9645], ["N", 0.9974, 0.0197, 0.6585], ["O", 0.5316, 0.4903, 0.9637], ["O", 0.7605, 0.8577, 0.8143], ["O", 0.8039, 0.4341, 0.8012], ["N", 0.5022, 0.3268, 0.6975], ["Ti", 0.3203, 0.5878, 0.749], ["B", 0.1121, 0.3169, 0.842], ["O", 0.4983, 0.7291, 0.9158], ["N", 0.5682, 0.1099, 0.807], ["N", 0.8079, 0.6625, 0.9597], ["N", 0.5184, 0.7359, 0.8541], ["O", 0.1842, 0.8571, 0.9642], ["Ti", 0.6774, 0.3491, 0.7265], ["B", 0.6674, 0.55, 0.9495], ["O", 0.8025, 0.1586, 0.9627], ["O", 0.8332, 0.2925, 0.9062], ["O", 0.923, 0.0517, 0.9181], ["O", 0.5846, 0.4128, 0.7517], ["B", 0.4489, 0.5239, 0.7847], ["N", 0.0389, 0.6517, 0.9131], ["Ti", 0.7288, 0.0747, 0.7396], ["O", 0.8116, 0.0173, 0.7082], ["B", 0.5577, 0.3937, 0.6681], ["O", 0.5053, 0.0116, 0.9627], ["O", 0.8217, 0.6846, 0.6545], ["O", 0.5208, 0.9939, 0.721], ["B", 0.4857, 0.7254, 0.947], ["O", 0.6507, 0.3588, 0.6537], ["O", 0.9727, 0.7828, 0.8181], ["B", 0.0641, 0.5706, 0.937], ["Ti", 0.5069, 0.4993, 0.7292], ["Ti", 0.484, 0.3054, 0.9311], ["O", 0.7434, 0.1586, 0.8438], ["O", 0.4958, 0.153, 0.916], ["B", 0.4398, 0.6448, 0.8285], ["O", 0.114, 0.8143, 0.7443], ["N", 0.3225, 0.6536, 0.8115], ["O", 0.6688, 0.8253, 0.6553], ["O", 0.309, 0.6958, 0.655], ["B", 0.696, 0.147, 0.6734], ["B", 0.4712, 0.9577, 0.6918], ["B", 0.095, 0.357, 0.7204], ["O", 0.0243, 0.3106, 0.8668], ["B", 0.4345, 0.0384, 0.7929], ["O", 0.2899, 0.0712, 0.7093], ["B", 0.2251, 0.7403, 0.6743], ["Ti", 0.7269, 0.8879, 0.9226], ["N", 0.8213, 0.7832, 0.7614], ["Ti", 0.0904, 0.2619, 0.7743], ["O", 0.0876, 0.2275, 0.7277], ["O", 0.2798, 0.0313, 0.8496], ["O", 0.3808, 0.0584, 0.7675], ["O", 0.192, 0.2509, 0.8471], ["N", 0.3107, 0.1529, 0.6593]]}, "structure_after_r2scan": {"lattice_angstrom": [[9.228, 5.328, 0.0], [-9.228, 5.328, 0.0], [0.0, 0.0, 44.292]], "sites_fractional": [["Si", 0.9959, 0.4993, 0.6176], ["Si", 0.1636, 0.8308, 0.6189], ["Si", 0.9963, 0.0027, 0.6195], ["Si", 0.1663, 0.3343, 0.6121], ["Si", 0.3279, 0.6736, 0.6195], ["Si", 0.3319, 0.1647, 0.6211], ["Si", 0.5028, 0.4974, 0.6186], ["Si", 0.6645, 0.8304, 0.6192], ["Si", 0.5052, 0.003, 0.6235], ["Si", 0.6652, 0.3385, 0.6175], ["Si", 0.8323, 0.6704, 0.6185], ["Si", 0.8294, 0.163, 0.6184], ["C", 0.1619, 0.6649, 0.6034], ["C", 0.3356, 0.9997, 0.6066], ["C", 0.1669, 0.1671, 0.6049], ["C", 0.3348, 0.5044, 0.6069], ["C", 0.4998, 0.8357, 0.6061], ["C", 0.4952, 0.33, 0.6037], ["C", 0.6639, 0.6652, 0.604], ["C", 0.8305, 0.9982, 0.6042], ["C", 0.6652, 0.1691, 0.6055], ["C", 0.8325, 0.503, 0.6041], ["C", 1.0, 0.8372, 0.6047], ["C", 0.9984, 0.3319, 0.6042], ["Si", 0.1658, 0.6671, 0.5617], ["Si", 0.3352, 0.0003, 0.5632], ["Si", 0.1667, 0.1659, 0.5615], ["Si", 0.3343, 0.5014, 0.5618], ["Si", 0.5, 0.8348, 0.5629], ["Si", 0.4989, 0.3319, 0.5618], ["Si", 0.6664, 0.6663, 0.5619], ["Si", 0.8325, 0.9988, 0.562], ["Si", 0.6651, 0.1659, 0.5625], ["Si", 0.8333, 0.5012, 0.5618], ["Si", 0.9997, 0.834, 0.5622], ["Si", 0.9993, 0.3326, 0.5611], ["C", 0.1667, 0.5, 0.5478], ["C", 0.3333, 0.8333, 0.5478], ["C", 0.1667, 1.0, 0.5478], ["C", 0.3333, 0.3333, 0.5478], ["C", 0.5, 0.6667, 0.5478], ["C", 0.5, 0.1667, 0.5478], ["C", 0.6667, 0.5, 0.5478], ["C", 0.8333, 0.8333, 0.5478], ["C", 0.6667, 1.0, 0.5478], ["C", 0.8333, 0.3333, 0.5478], ["C", 0.0, 0.6667, 0.5478], ["C", 0.0, 0.1667, 0.5478], ["Si", 0.1667, 0.5, 0.505], ["Si", 0.3333, 0.8333, 0.505], ["Si", 0.1667, 1.0, 0.505], ["Si", 0.3333, 0.3333, 0.505], ["Si", 0.5, 0.6667, 0.505], ["Si", 0.5, 0.1667, 0.505], ["Si", 0.6667, 0.5, 0.505], ["Si", 0.8333, 0.8333, 0.505], ["Si", 0.6667, 1.0, 0.505], ["Si", 0.8333, 0.3333, 0.505], ["Si", 0.0, 0.6667, 0.505], ["Si", 0.0, 0.1667, 0.505], ["C", 0.1667, 0.6667, 0.4908], ["C", 0.3333, 0.0, 0.4908], ["C", 0.1667, 0.1667, 0.4908], ["C", 0.3333, 0.5, 0.4908], ["C", 0.5, 0.8333, 0.4908], ["C", 0.5, 0.3333, 0.4908], ["C", 0.6667, 0.6667, 0.4908], ["C", 0.8333, 0.0, 0.4908], ["C", 0.6667, 0.1667, 0.4908], ["C", 0.8333, 0.5, 0.4908], ["C", 0.0, 0.8333, 0.4908], ["C", 0.0, 0.3333, 0.4908], ["Si", 0.1667, 0.6667, 0.4482], ["Si", 0.3333, 0.0, 0.4482], ["Si", 0.1667, 0.1667, 0.4482], ["Si", 0.3333, 0.5, 0.4482], ["Si", 0.5, 0.8333, 0.4482], ["Si", 0.5, 0.3333, 0.4482], ["Si", 0.6667, 0.6667, 0.4482], ["Si", 0.8333, 0.0, 0.4482], ["Si", 0.6667, 0.1667, 0.4482], ["Si", 0.8333, 0.5, 0.4482], ["Si", 0.0, 0.8333, 0.4482], ["Si", 0.0, 0.3333, 0.4482], ["C", 1.0, 0.5, 0.4341], ["C", 0.1667, 0.8333, 0.4341], ["C", 0.0, 0.0, 0.4341], ["C", 0.1667, 0.3333, 0.4341], ["C", 0.3333, 0.6667, 0.4341], ["C", 0.3333, 0.1667, 0.4341], ["C", 0.5, 0.5, 0.4341], ["C", 0.6667, 0.8333, 0.4341], ["C", 0.5, 1.0, 0.4341], ["C", 0.6667, 0.3333, 0.4341], ["C", 0.8333, 0.6667, 0.4341], ["C", 0.8333, 0.1667, 0.4341], ["Si", 1.0, 0.5, 0.3913], ["Si", 0.1667, 0.8333, 0.3913], ["Si", 0.0, 0.0, 0.3913], ["Si", 0.1667, 0.3333, 0.3913], ["Si", 0.3333, 0.6667, 0.3913], ["Si", 0.3333, 0.1667, 0.3913], ["Si", 0.5, 0.5, 0.3913], ["Si", 0.6667, 0.8333, 0.3913], ["Si", 0.5, 1.0, 0.3913], ["Si", 0.6667, 0.3333, 0.3913], ["Si", 0.8333, 0.6667, 0.3913], ["Si", 0.8333, 0.1667, 0.3913], ["C", 0.1667, 0.6667, 0.3771], ["C", 0.3333, 0.0, 0.3771], ["C", 0.1667, 0.1667, 0.3771], ["C", 0.3333, 0.5, 0.3771], ["C", 0.5, 0.8333, 0.3771], ["C", 0.5, 0.3333, 0.3771], ["C", 0.6667, 0.6667, 0.3771], ["C", 0.8333, 0.0, 0.3771], ["C", 0.6667, 0.1667, 0.3771], ["C", 0.8333, 0.5, 0.3771], ["C", 0.0, 0.8333, 0.3771], ["C", 0.0, 0.3333, 0.3771], ["H", 0.1667, 0.6667, 0.3529], ["H", 0.3333, 0.0, 0.3529], ["H", 0.1667, 0.1667, 0.3529], ["H", 0.3333, 0.5, 0.3529], ["H", 0.5, 0.8333, 0.3529], ["H", 0.5, 0.3333, 0.3529], ["H", 0.6667, 0.6667, 0.3529], ["H", 0.8333, 0.0, 0.3529], ["H", 0.6667, 0.1667, 0.3529], ["H", 0.8333, 0.5, 0.3529], ["H", 0.0, 0.8333, 0.3529], ["H", 0.0, 0.3333, 0.3529], ["Si", 0.0008, 0.5049, 1.0], ["Si", 0.1717, 0.8361, 0.001], ["Si", 0.0022, 0.0007, 0.9996], ["Si", 0.1718, 0.3376, 0.0001], ["Si", 0.3388, 0.6627, 0.0005], ["Si", 0.3364, 0.1676, 0.9993], ["Si", 0.5054, 0.4974, 0.0017], ["Si", 0.6633, 0.8315, 0.9993], ["Si", 0.501, 0.0004, 0.9999], ["Si", 0.6661, 0.3271, 0.9994], ["Si", 0.8332, 0.6681, 0.9991], ["Si", 0.8306, 0.165, 0.9996], ["C", 0.1709, 0.6669, 0.0138], ["C", 0.336, 0.0018, 0.0148], ["C", 0.168, 0.1682, 0.0131], ["C", 0.3381, 0.4979, 0.0154], ["C", 0.4996, 0.8333, 0.0142], ["C", 0.5024, 0.3313, 0.0147], ["C", 0.6681, 0.6679, 0.0143], ["C", 0.8336, 0.9986, 0.013], ["C", 0.6671, 0.1648, 0.015], ["C", 0.8319, 0.4995, 0.0133], ["C", 0.0011, 0.8329, 0.0134], ["C", 0.0007, 0.3346, 0.0126], ["Si", 0.1678, 0.6668, 0.0567], ["Si", 0.3342, 0.0007, 0.0569], ["Si", 0.167, 0.167, 0.0564], ["Si", 0.3343, 0.4994, 0.0573], ["Si", 0.4997, 0.8334, 0.0567], ["Si", 0.5003, 0.3324, 0.0569], ["Si", 0.667, 0.667, 0.0568], ["Si", 0.8328, 0.9995, 0.0563], ["Si", 0.6664, 0.1663, 0.057], ["Si", 0.8325, 0.4996, 0.0564], ["Si", 0.9997, 0.8328, 0.0565], ["Si", 0.9997, 0.3334, 0.0562], ["C", 0.1667, 0.5, 0.0709], ["C", 0.3333, 0.8333, 0.0709], ["C", 0.1667, 1.0, 0.0709], ["C", 0.3333, 0.3333, 0.0709], ["C", 0.5, 0.6667, 0.0709], ["C", 0.5, 0.1667, 0.0709], ["C", 0.6667, 0.5, 0.0709], ["C", 0.8333, 0.8333, 0.0709], ["C", 0.6667, 1.0, 0.0709], ["C", 0.8333, 0.3333, 0.0709], ["C", 0.0, 0.6667, 0.0709], ["C", 0.0, 0.1667, 0.0709], ["Si", 0.1667, 0.5, 0.1137], ["Si", 0.3333, 0.8333, 0.1137], ["Si", 0.1667, 1.0, 0.1137], ["Si", 0.3333, 0.3333, 0.1137], ["Si", 0.5, 0.6667, 0.1137], ["Si", 0.5, 0.1667, 0.1137], ["Si", 0.6667, 0.5, 0.1137], ["Si", 0.8333, 0.8333, 0.1137], ["Si", 0.6667, 1.0, 0.1137], ["Si", 0.8333, 0.3333, 0.1137], ["Si", 0.0, 0.6667, 0.1137], ["Si", 0.0, 0.1667, 0.1137], ["C", 0.1667, 0.6667, 0.1279], ["C", 0.3333, 0.0, 0.1279], ["C", 0.1667, 0.1667, 0.1279], ["C", 0.3333, 0.5, 0.1279], ["C", 0.5, 0.8333, 0.1279], ["C", 0.5, 0.3333, 0.1279], ["C", 0.6667, 0.6667, 0.1279], ["C", 0.8333, 0.0, 0.1279], ["C", 0.6667, 0.1667, 0.1279], ["C", 0.8333, 0.5, 0.1279], ["C", 0.0, 0.8333, 0.1279], ["C", 0.0, 0.3333, 0.1279], ["Si", 0.1667, 0.6667, 0.1706], ["Si", 0.3333, 0.0, 0.1706], ["Si", 0.1667, 0.1667, 0.1706], ["Si", 0.3333, 0.5, 0.1706], ["Si", 0.5, 0.8333, 0.1706], ["Si", 0.5, 0.3333, 0.1706], ["Si", 0.6667, 0.6667, 0.1706], ["Si", 0.8333, 0.0, 0.1706], ["Si", 0.6667, 0.1667, 0.1706], ["Si", 0.8333, 0.5, 0.1706], ["Si", 0.0, 0.8333, 0.1706], ["Si", 0.0, 0.3333, 0.1706], ["C", 1.0, 0.5, 0.1846], ["C", 0.1667, 0.8333, 0.1846], ["C", 0.0, 0.0, 0.1846], ["C", 0.1667, 0.3333, 0.1846], ["C", 0.3333, 0.6667, 0.1846], ["C", 0.3333, 0.1667, 0.1846], ["C", 0.5, 0.5, 0.1846], ["C", 0.6667, 0.8333, 0.1846], ["C", 0.5, 1.0, 0.1846], ["C", 0.6667, 0.3333, 0.1846], ["C", 0.8333, 0.6667, 0.1846], ["C", 0.8333, 0.1667, 0.1846], ["Si", 1.0, 0.5, 0.2274], ["Si", 0.1667, 0.8333, 0.2274], ["Si", 0.0, 0.0, 0.2274], ["Si", 0.1667, 0.3333, 0.2274], ["Si", 0.3333, 0.6667, 0.2274], ["Si", 0.3333, 0.1667, 0.2274], ["Si", 0.5, 0.5, 0.2274], ["Si", 0.6667, 0.8333, 0.2274], ["Si", 0.5, 1.0, 0.2274], ["Si", 0.6667, 0.3333, 0.2274], ["Si", 0.8333, 0.6667, 0.2274], ["Si", 0.8333, 0.1667, 0.2274], ["C", 0.1667, 0.6667, 0.2416], ["C", 0.3333, 0.0, 0.2416], ["C", 0.1667, 0.1667, 0.2416], ["C", 0.3333, 0.5, 0.2416], ["C", 0.5, 0.8333, 0.2416], ["C", 0.5, 0.3333, 0.2416], ["C", 0.6667, 0.6667, 0.2416], ["C", 0.8333, 0.0, 0.2416], ["C", 0.6667, 0.1667, 0.2416], ["C", 0.8333, 0.5, 0.2416], ["C", 0.0, 0.8333, 0.2416], ["C", 0.0, 0.3333, 0.2416], ["H", 0.1667, 0.6667, 0.2658], ["H", 0.3333, 0.0, 0.2658], ["H", 0.1667, 0.1667, 0.2658], ["H", 0.3333, 0.5, 0.2658], ["H", 0.5, 0.8333, 0.2658], ["H", 0.5, 0.3333, 0.2658], ["H", 0.6667, 0.6667, 0.2658], ["H", 0.8333, 0.0, 0.2658], ["H", 0.6667, 0.1667, 0.2658], ["H", 0.8333, 0.5, 0.2658], ["H", 0.0, 0.8333, 0.2658], ["H", 0.0, 0.3333, 0.2658], ["O", 0.2381, 0.6868, 0.874], ["Ti", 0.9546, 0.1431, 0.6841], ["O", 0.3303, 0.8883, 0.811], ["O", 0.4998, 0.3358, 0.8424], ["Ti", 0.7827, 0.7865, 0.6823], ["B", 0.6033, 0.0713, 0.8372], ["Ti", 0.001, 0.438, 0.8899], ["N", 0.6641, 0.0064, 0.9062], ["Ti", 0.8337, 0.1215, 0.8793], ["N", 0.4793, 0.5284, 0.8169], ["N", 0.0574, 0.359, 0.6897], ["Ti", 0.9305, 0.8816, 0.7958], ["O", 0.9301, 0.5109, 0.8607], ["Ti", 0.6634, 0.1446, 0.9368], ["O", 0.5102, 0.4749, 0.6553], ["O", 0.1306, 0.0004, 0.9188], ["Ti", 0.3058, 0.9122, 0.7375], ["B", 0.3743, 0.1815, 0.6892], ["B", 0.3572, 0.9528, 0.8427], ["Ti", 0.446, 0.8129, 0.8832], ["O", 0.678, 0.2116, 0.7553], ["N", 0.6324, 0.816, 0.9607], ["O", 0.6561, 0.3073, 0.9624], ["N", 0.3469, 0.1701, 0.9606], ["N", 0.3383, 0.4142, 0.7651], ["O", 0.3327, 0.7697, 0.7657], ["O", 0.6751, 0.8912, 0.7579], ["O", 0.1906, 0.3681, 0.9633], ["Ti", 0.1385, 0.9627, 0.6776], ["B", 0.564, 0.4799, 0.8348], ["O", 0.0863, 0.5833, 0.8069], ["O", 0.384, 0.5571, 0.7129], ["N", 0.1597, 0.8204, 0.6575], ["O", 0.1243, 0.4408, 0.7442], ["N", 0.5447, 0.0267, 0.6641], ["N", 0.3523, 0.6375, 0.9619], ["O", 0.6834, 0.6476, 0.7097], ["B", 0.3243, 0.7623, 0.7967], ["N", 0.8782, 0.1766, 0.7705], ["O", 0.8454, 0.5136, 0.7242], ["N", 0.1204, 0.3684, 0.8131], ["N", 0.5463, 0.6345, 0.7639], ["Ti", 0.334, 0.2104, 0.8621], ["N", 0.6653, 0.4912, 0.9199], ["B", 0.0523, 0.4835, 0.6793], ["O", 0.7842, 0.7661, 0.8983], ["Ti", 0.847, 0.6492, 0.9177], ["B", 0.029, 0.0233, 0.9325], ["B", 0.6841, 0.7679, 0.7618], ["N", 0.8208, 0.1558, 0.6564], ["O", 0.0033, 0.9995, 0.963], ["N", 0.1475, 0.5047, 0.9246], ["O", 0.727, 0.2098, 0.7004], ["O", 0.6994, 0.5808, 0.8451], ["Ti", 0.9253, 0.5761, 0.8239], ["N", 0.4867, 0.9704, 0.8562], ["O", 0.3027, 0.8565, 0.9099], ["O", 0.1264, 0.6155, 0.6929], ["Ti", 0.768, 0.2427, 0.7928], ["Ti", 0.2891, 0.9967, 0.9374], ["O", 0.9674, 0.8421, 0.7027], ["O", 0.3295, 0.8384, 0.6959], ["O", 0.3649, 0.2858, 0.8994], ["O", 0.9782, 0.4788, 0.6534], ["B", 0.2328, 0.4979, 0.9487], ["O", 0.0659, 0.0784, 0.7877], ["O", 0.8266, 0.9678, 0.8639], ["B", 0.172, 0.5229, 0.8113], ["Ti", 0.9157, 0.7072, 0.7335], ["B", 0.1884, 0.7306, 0.8984], ["Ti", 0.713, 0.7677, 0.853], ["O", 0.0009, 0.5349, 0.9638], ["N", 0.002, 0.0179, 0.6586], ["O", 0.531, 0.4888, 0.9639], ["O", 0.7679, 0.8444, 0.815], ["O", 0.7992, 0.4226, 0.8011], ["N", 0.5018, 0.3194, 0.6976], ["Ti", 0.3248, 0.5796, 0.748], ["B", 0.1158, 0.3016, 0.8415], ["O", 0.5018, 0.7288, 0.9158], ["N", 0.5719, 0.0971, 0.8069], ["N", 0.8077, 0.6609, 0.9598], ["N", 0.5163, 0.7194, 0.8547], ["O", 0.1858, 0.8543, 0.9643], ["Ti", 0.6796, 0.3391, 0.726], ["B", 0.6665, 0.5485, 0.9497], ["O", 0.8048, 0.1562, 0.963], ["O", 0.8403, 0.2911, 0.9062], ["O", 0.9294, 0.0487, 0.9178], ["O", 0.5904, 0.4, 0.7519], ["B", 0.4566, 0.5162, 0.784], ["N", 0.0395, 0.6472, 0.9122], ["Ti", 0.7314, 0.0631, 0.7393], ["O", 0.8125, 0.0039, 0.7077], ["B", 0.5572, 0.3882, 0.6684], ["O", 0.5041, 0.0082, 0.9626], ["O", 0.8236, 0.6814, 0.6549], ["O", 0.5223, 0.9831, 0.7211], ["B", 0.4895, 0.7274, 0.9471], ["O", 0.652, 0.3551, 0.6541], ["O", 0.9807, 0.7698, 0.8174], ["B", 0.0678, 0.5689, 0.9363], ["Ti", 0.5022, 0.482, 0.7306], ["Ti", 0.4869, 0.3013, 0.9311], ["O", 0.7471, 0.1565, 0.8445], ["O", 0.4994, 0.149, 0.9163], ["B", 0.4427, 0.6317, 0.8282], ["O", 0.1148, 0.8037, 0.7439], ["N", 0.3254, 0.6409, 0.8115], ["O", 0.6679, 0.8197, 0.6557], ["O", 0.3079, 0.6892, 0.655], ["B", 0.6976, 0.138, 0.6734], ["B", 0.4723, 0.9497, 0.6918], ["B", 0.0976, 0.348, 0.7199], ["O", 0.0322, 0.304, 0.8664], ["B", 0.4375, 0.025, 0.7931], ["O", 0.2906, 0.0626, 0.7094], ["B", 0.225, 0.7334, 0.6743], ["Ti", 0.733, 0.8873, 0.9227], ["N", 0.8251, 0.7715, 0.7613], ["Ti", 0.0842, 0.2445, 0.7741], ["O", 0.0856, 0.2159, 0.7266], ["O", 0.2841, 0.0176, 0.8506], ["O", 0.3815, 0.0445, 0.768], ["O", 0.1884, 0.229, 0.847], ["N", 0.3112, 0.1483, 0.6595]]}, "definitions": "The barrier for holes is the channel's valence edge less the insulator's, and that for electrons is the insulator's conduction edge less the channel's. By our own rule, the glass's valence edge passes over one filled level for every 20 anions, which in oxides usually puts it 0.2 to 0.7 eV under the highest, and with nitrogen can put it further. Its conduction edge passes over up to as many empty levels that are spread over fewer than ten atoms.", "run_times": ["r²SCAN and HSE06 on the channel's crystal (8 atoms): 8 s on 16 vCPUs (Intel Xeon).", "melt, quench and vibrations of the glass with PET-MAD, 6 runs (121 atoms): 1,497 to 3,290 s each on 4 vCPUs (AMD EPYC, Intel Xeon).", "r²SCAN relaxation of the glass in the DFT code, 6 runs (121 atoms): 333 to 640 s each on 16 vCPUs (AMD EPYC, Intel Xeon).", "levels of the glass in the DFT code, once with HSE06 and twice with dielectric-dependent PBE0, 6 runs (121 atoms): 340 to 1,457 s each on 16 vCPUs (AMD EPYC, Intel Xeon).", "melt and quench of the insulator on the channel with PET-MAD, 10 runs (294 atoms): 616 to 1,744 s each on 16 vCPUs (AMD EPYC, Intel Xeon).", "r²SCAN relaxation of the stack in the DFT code, 10 runs (390 atoms): 265 to 1,107 s each on 16 vCPUs (Intel Xeon)."]}